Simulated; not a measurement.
{"formula": "MnIn6Cl8", "space_group": "R-3", "property": "band gap", "method": {"name": "HSE06, without phonons or spin–orbit coupling", "program": "dft", "known_error": "We have no test on such magnets, and in our tests on 44 magnetic insulators of 3d metals HSE06 missed the measured gap by 0.7 eV on average."}, "notes": ["Whether the gap is direct is judged in the zone of the magnetic cell, which is twice as large as the crystal's primitive cell and folds its bands.", "Excitations within a partly filled d shell can absorb light far below this gap.", "HSE06 with spin–orbit coupling isn't set up here for magnets.", "Spin–orbit coupling, which is left out, may change this gap.", "The remaining notes are on the crystal's structure and ground state.", "r²SCAN+U+rVV10 can choose the wrong magnetic order, or give one to a crystal that really has none."], "caution": "The crystal's structure or ground state is in some doubt; see the notes after the results.", "structure": {"cell": {"a": 9.311, "c": 17.229}, "sites": [["Mn", "3a", 0, 0, 0], ["In", "18f", 0.0103, 0.4039, 0.9124], ["Cl", "6c", 0, 0, 0.2769], ["Cl", "18f", 0.0352, 0.7959, 0.9175]], "relaxed_in": "r²SCAN+U+rVV10 (U = 1.7 eV on Mn)", "starting_structure": "a calculated one from the Alexandria database"}, "values": {"band_gap_eV": 3.12, "gap_type": "indirect, but nearly direct", "least_direct_gap_eV": 3.14, "band_gap_with_spin_orbit_eV": null, "sizes_of_the_largest_moments_within_atomic_spheres_μB": {"Mn": 4.47}}, "ground_state": {"method": "r²SCAN+U+rVV10", "program": "dft", "energy_above_hull_meV_per_atom": 28, "band_gap_eV": 2.73, "magnetic_order": "antiferromagnetic"}, "notes_on_the_results": {"notes": ["The remaining notes are on the crystal's structure and ground state.", "The crystal's relaxation moved far from the starting structure.", "The spins lie 7.9 Å or more apart and hardly couple, so they would be paramagnetic at all but the lowest temperatures."]}, "run_times": {"this_property": ["HSE06 single point with band energies (30 atoms, 16 k-points, bands at 5 k-points, spin-polarised): 3.2 min on 32 vCPUs (Intel Xeon).", "PBEsol+U single point (30 atoms, 4 k-points, spin-polarised): 7 s on 4 vCPUs (AMD EPYC).", "HSE06 single point (30 atoms, 16 k-points, spin-polarised): 57 s on 32 vCPUs (Intel Xeon).", "Together these used 2.2 vCPU-hours."]}}